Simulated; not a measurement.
{"formula": "VMo2Si6", "space_group": "C222", "property": "electric field gradients and quadrupole couplings", "method": {"name": "r²SCAN", "program": "dft", "known_error": "In our tests on 74 crystals, none a known magnet or with a U, 83 quadrupole couplings lay typically 10% from the measured ones, but small ones can be far off, and in four salts with nearly degenerate d orbitals Fe's Mössbauer splittings were mostly 1.6 to 3 times too large."}, "notes": ["The gradients are for atoms at rest. Vzz is the tensor's principal value of largest size. A coupling is the size of eQVzz/h, for the isotope's tabulated quadrupole moment Q (Stone, IAEA, INDC(NDS)-0833, 2021). A site's number counts its element's sites in the structure's order.", "The gradients are those of the magnetic state, whose order, uneven filling of the orbitals or slight distortion can give a site a gradient or an asymmetry that the structure's symmetry forbids. Where it makes a site's atoms differ, the largest is given. An NQR line leaves out the hyperfine field of that order, which would split it."], "caution": "Some of these results are doubtful; see the notes after them.", "values": {"sites": {"V": {"Vzz_1e21_V_per_m2": -2.02, "asymmetry": 0.32, "Vzz_axis": "along a", "isotope": "51V", "quadrupole_coupling_size_MHz": 2.54, "highest_NQR_line_MHz": 0.54}, "Mo": {"Vzz_1e21_V_per_m2": -3.46, "asymmetry": 0.19, "isotope": "95Mo", "quadrupole_coupling_size_MHz": 1.84, "highest_NQR_line_MHz": 0.548}, "Si1": {"Vzz_1e21_V_per_m2": -1.62, "asymmetry": 0.47}, "Si2": {"Vzz_1e21_V_per_m2": -1.92, "asymmetry": 0.71}}}, "structure": {"cell": {"a": 4.579, "b": 7.955, "c": 6.448}, "sites": [["V", "2a", 0, 0, 0], ["Mo", "4k", 0.25, 0.25, 0.6662], ["Si", "4g", 0, 0.3389, 0], ["Si", "8l", 0.2473, 0.4194, 0.3286]], "relaxed_in": "r²SCAN", "starting_structure": "a calculated one from the Alexandria database"}, "ground_state": {"method": "r²SCAN", "program": "dft", "energy_above_hull_meV_per_atom": 20, "magnetic_order": "antiferromagnetic", "kind_of_order_is_decided_in_this_method": false}, "notes_on_the_results": {"notes": ["By Löwdin's projections, V's d orbitals hold 4.26 electrons, and dxy + dx²−y² − (dxz + dyz)/2 − dz² is −0.08, with z along the axis of Vzz. These counts move charge from anions to cations, so they compare only between sites with like neighbours, and to about 0.03 electron. A positive imbalance makes Vzz more positive, but uneven p orbitals, which aren't counted, often outweigh it.", "At Mo, Si1 and Si2, a coarser mesh of k-points may change the gradient by up to a quarter, or by 0.04 × 10²¹ V/m² where it is small.", "The remaining notes are on the crystal's structure and ground state.", "The magnetic order is undecided, since the lowest states are too close to rank with confidence. Only some starts reach its moments, and DFT often gives such a metal moments that the real one lacks, so this one's may not be real."]}, "run_times": {"this_property": ["r²SCAN single point with electric field gradients, 2 runs (18 atoms, spin-polarised): 2.0 min (384 k-points) and 4.0 min (896 k-points) on 16 vCPUs (AMD EPYC).", "r²SCAN single point (18 atoms, 384 k-points, spin-polarised): 2.3 min on 16 vCPUs (AMD EPYC).", "Together these used 2.2 vCPU-hours."]}}